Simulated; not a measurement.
{"material": "amorphous W₆₇N₂₈P₅", "nominal_atomic_percent": {"N": 28.0, "P": 5.0, "W": 67.0}, "how_its_cells_were_made": "The learned potential PET-MAD-S 1.6 cooled 6 melts of about 100 atoms (starting temperature 4000 to 4400 K) at 88 to 97 K/ps, with its pressure corrected to DFT's, to 45% of their starting temperature, and then to 300 K in a few ps. VASP, in r²SCAN at one k-point, without spin, then relaxed each glass's atoms and volume at 0 K. Springs keep nitrogen atoms from pairing while a cell is hot, so a real melt might lose that nitrogen as gas. So fast a quench leaves more disorder than a real glass has, and the composition may really crystallise or unmix.", "cell": "Number 2 of 5. One cell's values scatter about the glass's.", "atoms_in_the_cell": {"N": 27, "P": 5, "W": 65}, "structure": {"method": "A learned potential's quench, relaxed in r²SCAN by VASP.", "cubic_cell_side_angstrom": 11.001, "positions_angstrom": {"N": [[1.64, 8.39, 9.07], [5.55, 9.32, 1.32], [3.53, 10.92, 4.92], [6.1, 10.1, 4.64], [10.99, 5.69, 5.11], [2.89, 5.66, 5.46], [7.47, 7.47, 4.13], [2.61, 8.82, 1.0], [2.86, 0.11, 9.08], [8.43, 9.8, 7.89], [2.17, 3.82, 7.77], [4.02, 3.44, 3.6], [7.12, 7.06, 7.76], [10.68, 6.72, 7.34], [1.03, 0.22, 0.08], [4.71, 1.08, 2.64], [4.37, 3.69, 9.75], [9.16, 9.55, 10.54], [4.55, 5.75, 2.37], [0.58, 8.91, 6.29], [10.57, 8.96, 2.05], [1.56, 7.98, 3.76], [4.83, 10.36, 7.09], [2.82, 4.03, 0.96], [4.12, 8.68, 3.37], [0.49, 0.66, 7.02], [0.88, 5.63, 2.38]], "P": [[7.53, 4.03, 8.86], [6.18, 2.29, 5.31], [10.67, 3.64, 0.35], [1.1, 2.9, 3.5], [9.07, 10.32, 5.18]], "W": [[6.78, 0.66, 3.51], [5.62, 8.86, 10.36], [5.11, 0.14, 8.95], [6.2, 8.72, 3.2], [2.4, 9.86, 3.53], [6.58, 5.86, 2.96], [9.53, 10.74, 2.79], [1.24, 0.8, 2.07], [10.0, 7.78, 0.24], [2.65, 4.84, 2.87], [9.36, 5.37, 10.15], [9.64, 3.35, 7.51], [7.33, 6.87, 0.63], [3.97, 6.47, 7.1], [5.9, 2.44, 10.28], [9.19, 6.33, 4.68], [7.5, 4.31, 5.87], [3.41, 2.13, 1.14], [1.14, 5.37, 6.74], [2.96, 10.59, 11.0], [1.89, 10.49, 6.07], [10.85, 8.95, 4.27], [8.61, 1.75, 5.17], [4.34, 7.6, 1.51], [4.12, 6.7, 4.14], [0.11, 0.94, 4.7], [6.24, 6.09, 9.42], [5.43, 0.35, 0.87], [8.93, 7.87, 2.65], [4.75, 4.94, 0.5], [8.24, 8.13, 9.28], [9.82, 5.41, 2.04], [4.87, 4.39, 5.22], [1.44, 5.37, 0.31], [9.72, 8.52, 6.82], [3.12, 5.11, 9.06], [9.99, 2.44, 2.29], [7.61, 9.76, 1.09], [7.5, 4.17, 0.61], [9.1, 2.25, 9.95], [4.33, 1.34, 6.52], [5.69, 8.42, 7.8], [6.94, 10.47, 6.5], [3.11, 9.28, 8.13], [10.41, 3.83, 4.96], [8.01, 3.73, 3.35], [9.51, 0.51, 7.43], [6.51, 6.8, 5.77], [3.12, 1.62, 3.92], [4.45, 9.11, 5.47], [7.82, 1.49, 1.19], [0.65, 3.67, 9.11], [8.8, 6.02, 7.54], [3.25, 2.18, 8.89], [0.49, 6.89, 9.11], [5.64, 2.95, 2.38], [3.17, 7.44, 10.15], [7.66, 10.86, 9.57], [5.27, 3.82, 7.74], [10.1, 0.13, 0.17], [1.59, 2.29, 6.59], [1.23, 7.59, 1.77], [2.02, 7.66, 5.71], [7.1, 1.89, 7.68], [0.83, 1.01, 9.09]]}}, "density": {"method": "The volume that VASP's r²SCAN gave after the learned potential's quench.", "known_error": "Against 31 measured amorphous metals it was 3% high on average, and its root-mean-square error in a change was 9%.", "g_per_cm3": 15.6}, "resistivity": {"method": "Calculated by the Kubo–Greenwood formula, in r²SCAN without spin, by our plane-wave PAW DFT code, at 500 eV on a shifted 3×3×3 mesh. The formula's delta function is broadened to a half-width of 0.1 eV at 1/e of its height. The conductivity is averaged over the axes. The structure is VASP's relaxed one, with no thermal motion, so the temperature enters only by the Fermi function. Spin–orbit coupling, localisation beyond the cell, and a real sample's impurities, voids and surfaces are left out.", "known_error": "It narrowly missed our bar on 93 measured amorphous metals with under 40% of Mn, Fe and Co. It was about 10% low on average, and the root-mean-square error of the logarithm was 26% (32% among films), against 53% for one constant. By a split made afterwards, the 71 that are based on transition metals give 21% against 28%, with 83% of clearly different pairs in the right order, where our bar is 85%. All ten that measure over 300 µΩ cm came out at 0.4 to 0.7 of that. Only one of the 93 held nitrogen, and none was a boride or phosphide of an early transition metal.", "cautions": ["Some of these results are doubtful; see the notes after them."], "at_300_k_microohm_cm": 191.0, "at_other_broadenings_microohm_cm": {"0.05 eV": 189.0, "0.2 eV": 196.0, "0.4 eV": 184.0}, "notes_on_the_results": {"cautions": ["In this cell, the program found no broadening at which the conductivity is level at 300 K.", "Among the checked alloys that were calculated at 100 to 200 µΩ cm, one constant did as well as this method (22%), so a small difference from another such alloy may not be real."]}}, "density_of_states": {"method": "Our sums over the same levels, in r²SCAN without spin, by our plane-wave PAW DFT code, each broadened by exp(−x²/s²) with s = 0.15 eV, and counting both spins.", "known_error": "It wasn't checked against measurements. A measured Sommerfeld coefficient is larger than the bare one, by the electrons' coupling to vibrations and spins.", "at_the_fermi_level_per_ev_and_atom": 0.46}, "run_times": ["r²SCAN ground state and Kubo–Greenwood sums in our DFT code (97 atoms): 151 s on 16 vCPUs (AMD EPYC)."]}